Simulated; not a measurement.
{"step": "Pt(CH3)2(CO)* → Pt(CH3)(CO)* + CH3*", "face": "Pt(111)", "about": "Part of a network of reactions for the thermal atomic layer deposition of Pt on itself. The slab was cut from the crystal at rev-vdW-DF2's lattice (a = 3.954 Å), and is 6.8 Å thick, with its lowest 50% of atoms held. In rev-vdW-DF2's tests of this slab with Cl, CO and an adatom, a finer k-mesh than the energies' moved an energy of adsorption by up to 0.02 eV (1.5%), a wider cell (where the site was the same) by 0.03 eV (1.7%), and more held layers by 0.04 eV (2.7%), where the percentages are of those energies' mean size.", "method": "Plane-wave PAW DFT in our DFT code. rev-vdW-DF2 made the structures and vibrations, from starts that learned potentials proposed, and r²SCAN+rVV10, optB88-vdW and RPBE are single points on those structures. optB88-vdW is close kin to rev-vdW-DF2, so their agreement shows little, and RPBE has no dispersion, so it binds large fragments too weakly. A star marks what is adsorbed. Each fragment is alone in its cell on a clean face, where a film that grows is crowded and rough. Energies are electronic, with no zero-point energy unless they say so. The slab is Pt76, with its lowest 38 atoms held, in a cell of 1.29 nm² by 25 Å, with a dipole correction. Its k-mesh is 2×2 shifted for structures and 3×3 shifted for energies, which are extrapolated from a Gaussian smearing of 0.2 eV. Each energy had a search for lower electronic states. rev-vdW-DF2's also tested for a magnet, and the other methods have spin only where it found one. Wavenumbers are with the slab held still, so by the reduced mass the stretch of a bond to one of its atoms is too low, by up to about half where that atom is much the lighter. Reactants and products are each at their lowest found, and apart, from runs that aren't among those timed here. Atoms count as bonded within 1.22 times the sum of their covalent radii plus 0.1 Å, and hollows of different stacking aren't told apart.", "search": "The learned potential PET-MAD began 18 scans and 40 guesses with the bonds half made, and refined the lowest, which it also tried at 24 other places. Another learned potential climbed from 32 copies of the lowest tops. DFT tried 2 of the lowest paths, and a lower one may exist. Moves between sites and conformers are taken to be faster than the step. One calculator jumped between all these structures, which is the likely cause of any warning on its trajectory's energy.", "known_errors": ["Against 15 barriers of small molecules on Ru, Rh, Ir and NiAl, derived from measurements (three are those of functionals that match molecular beams, one of them RPBE), the mean absolute error was 0.41 eV (46% of the mean size) in rev-vdW-DF2, 0.50 (55%) in r²SCAN+rVV10, 0.35 (39%) in optB88-vdW and 0.16 (18%) in RPBE. On average rev-vdW-DF2 put the 7 from the gas 0.56 eV (77%) too low, the 5 splittings on the surface 0.29 eV (31%) too low and the 3 recombinations 0.28 eV (22%) too high. In rev-vdW-DF2, 29 differences between them of over 0.2 eV (0.87 on average) were 58% off, and 86% had the right sign. So rev-vdW-DF2 missed our pass mark (0.2 eV and 25%, with differences under 50% off and 85% right in sign). RPBE met it. Trends between faces are barely tested. No measured case had a halogen, a precursor or a large ligand, or was on Mo or a silicide.", "In all 26 whole reactions that were checked against tabulated enthalpies (of metal halides, carbonyls and RuO₄), all four methods put the way from the gaseous precursor to the film too far uphill, by a mean 1.6 to 1.9 eV a molecule (47% to 57% of the mean size). Their spread doesn't show this error, and how it's shared among the steps is unknown.", "A random 162 steps were searched again on PET-MAD alone, about three times as hard and from another seed. In rev-vdW-DF2 its top was over 0.1 eV lower (about 14% of a typical barrier) in 24, and that much higher in 11. Only 10 of the lower ones were converged saddles that lead to the products, and those were at most 0.5 eV lower.", "As a test of the program alone, VASP made r²SCAN+rVV10 single points on the same structures for 1099 steps of smaller fragments without spin. Its barriers differed from our DFT code's by a mean 0.004 eV (0.6% of their mean size), and by at most 0.03."], "outcome": "The top is a saddle that was converged on DFT's forces, with a negative curvature along its mode. DFT relaxations from its two sides gave the structures before and after it. Those could stop at 0.05 eV/Å, so either may be a shelf and no true minimum.", "top_above_the_reactants_eV": {"rev-vdW-DF2": 0.5, "r²SCAN+rVV10": 0.47, "optB88-vdW": 0.54, "RPBE": 0.67, "range": "0.20 eV, 37% of their mean size (0.07 eV without RPBE)"}, "reaction_energy_eV": {"rev-vdW-DF2": -0.28, "r²SCAN+rVV10": -0.37, "optB88-vdW": -0.26, "RPBE": -0.22, "range": "0.15 eV, 53% of their mean size (0.11 eV without RPBE)", "signs": "agree"}, "rates": {"about": "By transition-state theory, at kT/h over the highest in free energy of the top and the two sides, with no tunnelling, diffusion or count of equivalent paths. Where two fragments meet, a constant is per site, and is to be multiplied by both coverages. The adsorbate's atoms vibrate harmonically on a rigid slab, with imaginary modes and those under 50 cm⁻¹ raised to that, which understates the entropy of what is loosely bound.", "°C": [200, 300, 400], "forward": {"rev-vdW-DF2_zero_point_change_to_the_top_eV": -0.06, "rev-vdW-DF2_prefactor_over_the_top_at_300_°C_per_s": "2.3e+12", "log10_rate_constant_per_s": {"rev-vdW-DF2": [7.6, 8.4, 9.1], "r²SCAN+rVV10": [7.9, 8.7, 9.3], "optB88-vdW": [7.2, 8.2, 8.8], "RPBE": [5.8, 7.0, 7.8], "range": [2.1, 1.7, 1.5], "range_without_RPBE": [0.7, 0.5, 0.5]}}, "backward": {"rev-vdW-DF2_zero_point_change_to_the_top_eV": -0.03, "rev-vdW-DF2_prefactor_over_the_top_at_300_°C_per_s": "7.2e+11", "log10_rate_constant_per_s": {"rev-vdW-DF2": [3.7, 5.2, 6.2], "r²SCAN+rVV10": [3.1, 4.7, 5.7], "optB88-vdW": [3.6, 5.1, 6.1], "RPBE": [2.6, 4.2, 5.4], "range": [1.1, 1.0, 0.8], "range_without_RPBE": [0.6, 0.5, 0.5]}}}, "in_rev-vdW-DF2": {"apart": {"Pt(CH3)2(CO)*": "Pt to 3 Pt; C to 1 Pt", "Pt(CH3)(CO)*": "Pt to 3 Pt; C to 1 Pt", "CH3*": "C to 1 Pt"}, "along_the_path": {"before": {"eV_against_the_top_on_the_structures_mesh": -0.5, "parting_Pt1–C6_Å": 2.05, "bonded": "Pt to 3 Pt; C to 1 Pt"}, "top": {"eV_against_the_top_on_the_structures_mesh": 0.0, "parting_Pt1–C6_Å": 2.23, "bonded": "Pt to 4 Pt; C to 1 Pt (×2)"}, "after": {"eV_against_the_top_on_the_structures_mesh": -0.51, "parting_Pt1–C6_Å": 3.25, "bonded": "Pt to 3 Pt; C to 1 Pt (×2)"}}, "at_the_top": {"bonds_to_the_slab_Å": {"Pt1–Pt(s)": [2.54, 2.68, 2.9, 3.02], "C6–Pt(s)": [2.34], "C10–Pt(s)": [2.01]}, "own_bonds_Å": {"Pt1–C2": 2.09, "Pt1–C6": 2.23, "Pt1–C10": 2.03, "C10–O11": 1.18}, "bader_charge_e": 0.04, "bader_charges_e": {"Pt1": 0.3, "C2": -0.1, "C6": -0.25, "C10": 0.91, "O11": -1.06}, "work_function_eV": {"clean": 5.95, "with_it": 5.51}, "d_band_centre_of_the_bonded_atoms_when_clean_eV": -2.18, "largest_move_of_a_slab_atom_Å": 0.25, "wavenumbers_cm-1": "232i 46 50 68 81 89 114 133 202 230 233 324 376 445 459 510 515 714 747 817 1136 1183 1334 1351 1391 1409 1815 2787 2847 2941 3038 3064 3071", "structure_Å": "Pt1 0.00 0.00 2.01; C2 1.24 -0.60 3.58; H3 0.78 -0.25 4.51; H4 1.35 -1.69 3.59; H5 2.22 -0.12 3.43; C6 0.55 2.10 2.54; H7 0.37 3.14 2.18; H8 1.52 2.05 3.05; H9 -0.30 1.96 3.25; C10 -0.98 -1.77 2.21; O11 -1.40 -2.34 3.15; Pt(s) 1.27 -0.62 -0.10; Pt(s) 0.75 2.14 0.21; Pt(s) -1.13 -2.18 0.25; Pt(s) -1.61 0.63 -0.04"}}, "run_times": ["a search for a fragment's poses with the learned potential PET-MAD (87 atoms): 893 s on 16 vCPUs (Intel Xeon).", "a search for a step's saddles with the learned potential PET-MAD (87 atoms): 2,396 s on 16 vCPUs (Intel Xeon).", "rev-vdW-DF2 search for a saddle and its ends in our DFT code, with the learned potential PET-MAD choosing the steps, 2 runs (87 atoms): 265 to 2,884 s each on 16 vCPUs (AMD EPYC, Intel Xeon).", "rev-vdW-DF2 relaxation of a slab in our DFT code (76 atoms): 85 s on 16 vCPUs (Intel Xeon).", "rev-vdW-DF2 single point on a slab in our DFT code, with a search for lower electronic states, 3 runs (76 to 87 atoms): 26 to 519 s each on 16 vCPUs (AMD EPYC).", "r²SCAN+rVV10 single point on a slab in our DFT code, with a search for lower electronic states, 2 runs (76 to 87 atoms): 201 to 531 s each on 16 vCPUs (AMD EPYC, Intel Xeon).", "optB88-vdW single point on a slab in our DFT code, with a search for lower electronic states, 2 runs (76 to 87 atoms): 106 to 145 s each on 16 vCPUs (AMD EPYC, Intel Xeon).", "RPBE single point on a slab in our DFT code, with a search for lower electronic states, 2 runs (76 to 87 atoms): 88 to 101 s each on 16 vCPUs (AMD EPYC, Intel Xeon).", "searches for saddles and their ends with a learned potential, and not DFT (87 atoms): 20 s on one shared H100.", "rev-vdW-DF2 force constants of an adsorbate by finite differences in our DFT code, 2 runs (87 atoms): 1,202 to 1,223 s each on 16 vCPUs (Intel Xeon)."]}